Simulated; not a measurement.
{"formula": "Ca4RhGe", "space_group": "C2/c", "property": "electric field gradients and quadrupole couplings", "method": {"name": "r²SCAN", "program": "dft", "known_error": "In our tests on 74 crystals, none a known magnet or with a U, 83 quadrupole couplings lay typically 10% from the measured ones, but small ones can be far off, and in four salts with nearly degenerate d orbitals Fe's Mössbauer splittings were mostly 1.6 to 3 times too large."}, "notes": ["The gradients are for atoms at rest. Vzz is the tensor's principal value of largest size. A coupling is the size of eQVzz/h, for the isotope's tabulated quadrupole moment Q (Stone, IAEA, INDC(NDS)-0833, 2021). A site's number counts its element's sites in the structure's order.", "The gradients are those of the magnetic state, whose order, uneven filling of the orbitals or slight distortion can give a site a gradient or an asymmetry that the structure's symmetry forbids. Where it makes a site's atoms differ, the largest is given. An NQR line leaves out the hyperfine field of that order, which would split it."], "caution": "Some of these results are doubtful; see the notes after them.", "structure": {"cell": {"a": 9.203, "b": 13.566, "c": 6.383, "beta": 121.66}, "sites": [["Ca", "8f", 0.1223, 0.1751, 0.0855], ["Ca", "8f", 0.2066, 0.4427, 0.279], ["Rh", "4e", 0, 0.0037, 0.25], ["Ge", "4e", 0, 0.6368, 0.25]], "relaxed_in": "r²SCAN", "starting_structure": "a calculated one from the Alexandria database"}, "values": {"sites": {"Ca1": {"Vzz_1e21_V_per_m2": 2.21, "asymmetry": 0.94, "Vzz_axis": "at 85° to its shortest bond (to Rh)", "isotope": "43Ca", "quadrupole_coupling_size_MHz": 2.18, "highest_NQR_line_MHz": 0.423}, "Ca2": {"Vzz_1e21_V_per_m2": 3.0, "asymmetry": 0.95, "Vzz_axis": "at 89° to its shortest bond (to Rh)", "isotope": "43Ca", "quadrupole_coupling_size_MHz": 2.96, "highest_NQR_line_MHz": 0.573}, "Rh": {"Vzz_1e21_V_per_m2": -11.2, "asymmetry": 0.62}, "Ge": {"Vzz_1e21_V_per_m2": 8.41, "asymmetry": 0.16, "isotope": "73Ge", "quadrupole_coupling_size_MHz": 39.9, "highest_NQR_line_MHz": 6.63}}}, "ground_state": {"method": "r²SCAN", "program": "dft", "energy_above_hull_meV_per_atom": 48, "magnetic_order": "ferromagnetic", "kind_of_order_is_decided_in_this_method": false}, "notes_on_the_results": {"notes": ["At Rh and Ge, a coarser mesh of k-points may change the gradient by up to a quarter, or by 0.04 × 10²¹ V/m² where it is small.", "Where the asymmetry is near 1, Vzz's sign and axis say little.", "The remaining notes are on the crystal's structure and ground state.", "The magnetic order is undecided, since no order with opposed spins was tried. DFT often gives a metal weak moments that the real one lacks, so this one's may not be real."]}, "run_times": {"this_property": ["r²SCAN single point with electric field gradients, 2 runs (12 atoms, spin-polarised): 77 s (288 k-points) and 3.2 min (576 k-points) on 16 vCPUs (AMD EPYC)."]}}